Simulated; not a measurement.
{"formula": "PtZnSb", "space_group": "F-43m", "property": "plasma frequency and Fermi velocity", "method": {"name": "r²SCAN", "program": "The DFT code and BoltzTraP2 26.3.1", "known_error": "In our tests on 28 metals, its plasma frequencies missed the measured ones by 13% in the median and were mostly too high, most of all in the magnets Fe and FeSn, at 1.7 and 2.6 times the measured."}, "notes": ["BoltzTraP2 interpolated the bands from 120 irreducible k-points. The sums over the Fermi surface are at 300 K, without spin–orbit coupling. The plasma frequency is Drude's, unscreened. All electrons are taken to have one mean free path λ, which isn't calculated. Correlations that make electrons heavier are left out."], "values": {"plasma_frequency_eV": 6.79, "rms_fermi_velocity_1e5_m_per_s": 10.4, "resistivity_times_mean_free_path_1e-16_ohm_m2": 11.5}, "structure": {"cell": {"a": 6.193}, "sites": [["Pt", "4a", 0, 0, 0], ["Zn", "4c", 0.25, 0.25, 0.25], ["Sb", "4d", 0.75, 0.75, 0.75]], "relaxed_in": "r²SCAN", "starting_structure": "a calculated one from the Alexandria database"}, "ground_state": {"method": "r²SCAN", "program": "dft", "energy_above_hull_meV_per_atom": 55, "magnetic_order": "none"}, "notes_on_the_results": {"notes": ["On their own k-mesh, these sums have 0.32 states per eV and atom at the Fermi level."]}, "run_times": {"this_property": ["r²SCAN single point with band energies, 3 runs (3 atoms, 9×9×9 k-mesh): from 10 s (bands at 56 k-points) to 13 s (bands at 320 k-points) on 4 vCPUs (AMD EPYC), summing to 35 s.", "BoltzTraP2, band interpolation and Boltzmann transport, 2 runs (3 atoms, 3 bands): 6 s (56 irreducible k-points) and 6 s (120 irreducible k-points) on 4 vCPUs (AMD EPYC).", "Together these used 3.1 vCPU-minutes."]}}